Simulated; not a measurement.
{"formula": "CaAu3Al3", "space_group": "P2_1/m", "property": "orbital make-up of the electronic states", "method": {"name": "r²SCAN, with Löwdin's projections of the states", "program": "our DFT code", "known_error": "In our tests on 61 crystals, our DFT code and VASP agreed within 0.05 eV on a centre and 1 point on a share nine times in ten, but another choice of orbitals often changes a share by 10 to 60% of itself, and typically moves a centre by 0.1 eV, or by 0.3 for an early metal's d and 0.7 for a metal's p."}, "notes": ["Our DFT code projects the states on free atoms' orbitals, made orthogonal by Löwdin's method, and our own script averages over energy, so counts and shares are approximate.", "A shell's centre is the mean energy of the middle 80% of its filled states, over all its element's atoms, and its marks are the means around their 10% and 90% points. Its count includes its share of the bonds, so a formally empty shell has one too.", "Energies are from the Fermi level, and states are counted down to −12 eV, or −17 for Al 3p. A shell may have gaps between its marks, so its centre is a mean and needn't be a level. Weight in a distant band can pull a mark far out, and the centre too.", "Densities of states are of both spins, and are converged to about 5%, except beside narrow peaks and in dips. Those at the Fermi level are averaged over about 0.1 eV, so beside a steep edge they take in its tail.", "The rest of the states lies in shells that aren't named, such as most elements' outer s, or in no orbital, as between the atoms. Most metals' empty p shells aren't projected on, so their neighbours' counts and shares take in part of that weight.", "The empty d shell of Ca is projected on for the shares, and not for the counts.", "The d shell of Ca is wide enough to take in part of the neighbours' states, so its weight at the Fermi level can be too high.", "These states are calculated without spin–orbit coupling, which would split Au 5d."], "values": {"filled_shells": {"Au 5d": {"electrons_per_atom": 9.6, "centre_eV": -5.63, "lower_mark_eV": -7.0, "upper_mark_eV": -4.2}, "Al 3p": {"electrons_per_atom": 2.4, "centre_eV": -4.15, "lower_mark_eV": -8.4, "upper_mark_eV": -0.7}}, "states_at_the_fermi_level_per_eV_per_atom": 0.36, "mean_states_per_eV_per_atom_in_ranges_from_the_fermi_level": {"−1.5 to 0 eV": 0.33, "−0.3 to 0 eV": 0.35, "0 to 0.3 eV": 0.34, "0 to 1.5 eV": 0.33}, "shares_at_the_fermi_level_percent": {"Al 3p": 37, "Ca 3d": 17, "Au 5d": 9, "the rest": 36}, "states_at_the_fermi_level_per_eV_per_atom_of_its_element": {"Ca 3d": 0.44, "Au 5d": 0.076, "Al 3p": 0.32}}, "structure": {"cell": {"a": 7.844, "b": 4.55, "c": 8.515, "beta": 117.88}, "sites": [["Ca", "2e", 0.08, 0.25, 0.3524], ["Au", "2e", 0.2768, 0.25, 0.7691], ["Au", "2e", 0.6226, 0.25, 0.379], ["Au", "2e", 0.8759, 0.25, 0.9208], ["Al", "2e", 0.2661, 0.25, 0.0714], ["Al", "2e", 0.5524, 0.25, 0.6421], ["Al", "2e", 0.6287, 0.25, 0.0671]], "relaxed_in": "r²SCAN", "starting_structure": "a calculated one from the Alexandria database"}, "ground_state": {"method": "r²SCAN", "program": "our DFT code", "energy_above_hull_meV_per_atom": 73, "magnetic_order": "none"}, "notes_on_the_results": {"notes": ["Within 1.5 eV of the Fermi level the density of states, per eV and atom and averaged over about 0.1 eV, is highest (0.39) at +0.80 eV. Within 1.5 eV of the Fermi level it is lowest (0.21) at the upper end of that range."]}, "run_times": {"this_property": ["Our DFT code, r²SCAN single point with density of states, 2 runs (14 atoms, 200 k-points, 1,350-point k-mesh for the density of states): 42 to 58 s each on 16 vCPUs (AMD EPYC).", "Of these, the runs added for the analysis of the shells (methods run: r²SCAN) used 11 vCPU-minutes.", "Of these, the runs added for the analysis of the Fermi level (methods run: r²SCAN) used 15 vCPU-minutes.", "A calculation may also rest on runs that weren't added for it."]}}